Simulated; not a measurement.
{"formula": "Sn3GeSe4", "space_group": "Pm", "property": "band gap under pressure", "method": {"name": "r²SCAN+rVV10, from cells of slightly less and more volume with the shape and atoms relaxed, at 0 K", "program": "dft", "known_error": "In our tests of r²SCAN on nine mostly stiff crystals without moments, the gap's dE/d ln V was on average 1.0 eV from the measured one and its dE/dP 7 meV per GPa, though a soft crystal's error per GPa can be many times that."}, "notes": ["Its molecules, chains or layers are only weakly bound to one another, so the modulus, and any slope per GPa, is rough.", "The slopes leave out spin–orbit coupling, which can change them."], "caution": "Some of these results are doubtful; see the notes after them.", "structure": {"cell": {"a": 4.579, "b": 4.039, "c": 11.367, "beta": 90.19}, "sites": [["Sn", "1a", 0, 0, 0], ["Sn", "1a", 0.2706, 0, 0.4906], ["Sn", "1b", 0.4959, 0.5, 0.7297], ["Ge", "1b", 0.7556, 0.5, 0.2351], ["Se", "1a", 0.3972, 0, 0.2528], ["Se", "1a", 0.8991, 0, 0.7574], ["Se", "1b", 0.4025, 0.5, 0.9668], ["Se", "1b", 0.8691, 0.5, 0.4547]], "relaxed_in": "r²SCAN+rVV10", "starting_structure": "a calculated one from the Open Quantum Materials Database"}, "values": {"gap_slope_with_pressure_meV_per_GPa": null, "gap_slope_with_log_volume_eV": null, "least_direct_gap_slope_with_log_volume_eV": 2.77, "hydrostatic_bulk_modulus_GPa": 28.3}, "ground_state": {"method": "r²SCAN+rVV10", "program": "dft", "energy_above_hull_meV_per_atom": 14, "band_gap_eV": 0.77, "band_gap_with_spin_orbit_eV": 0.74, "magnetic_order": "none"}, "notes_on_the_results": {"notes": ["With 2% less and more volume (steps of 0.02 in ln V), and the shape and atoms relaxed, the pressure changes by +0.61 and −0.52 GPa, which is a bulk modulus of 28.3 GPa. Each 1% of volume changes a by 0.60%, b by 0.07% and c by 0.34%, and the angles too.", "The r²SCAN+rVV10 gap changes by −65 meV when squeezed and by +73 meV when stretched. Those make no single slope. The squeezed side alone gives a dE/d ln V of 3.24 eV and the stretched side 3.64, and neither counts as a result.", "The least direct gap changes by −61 meV when squeezed and by +50 meV when stretched, so its dE/d ln V is 2.77 eV and its dE/dP is −97.8 meV per GPa.", "The remaining notes are on the crystal's structure and ground state.", "At its size, the gap in r²SCAN+rVV10 is typically 20 to 40% too narrow, by our tests, and can be under half the real one."]}, "run_times": {"this_property": ["r²SCAN+rVV10 relaxation in a fixed cell, 7 runs (8 atoms, 192 k-points): from 15 s (1 step) to 49 s (7 steps) on 16 vCPUs (AMD EPYC), summing to 4.2 min.", "r²SCAN+rVV10 single point with band energies, 2 runs (8 atoms, 100 k-points, bands at 62 k-points): 10 to 12 s each on 16 vCPUs (AMD EPYC).", "r²SCAN+rVV10 single point with band energies (8 atoms, 100 k-points, bands at 45 k-points): 26 s on 4 vCPUs (AMD EPYC).", "Together these used 75 vCPU-minutes."]}}